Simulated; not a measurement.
{"formula": "FeBO3", "space_group": "P6_3/mmc", "property": "relaxed structure and formation energy", "method": {"name": "r²SCAN+U (U = 2.5 eV on Fe)", "program": "dft", "known_error": "On oxides and halides with a U in our tests, it missed measured formation enthalpies by 0.03 eV per atom and volumes by 1% on average. Its competing phases and elements may have used any of our builds. Put on one zero, their energies agreed within 0.13 meV per atom in nine of ten, but about one magnetic run in fifty ended in another state."}, "notes": ["A learned potential took the relaxation's first steps, and DFT finished it. No distortion of lower symmetry was looked for, except any that an order of spins or orbitals brings, so the crystal may be unstable against one.", "The hull is built from a list of measured and predicted phases of these elements, in the same method. Most of those were relaxed by a learned potential and then loosely by DFT, which in a few left the potential's cell as it was.", "The energies of the metals with a U, and of O₂, F₂ and Cl₂, each have a shift that is fitted to measured formation enthalpies.", "The formation energy is relative to Fe's fitted energy, α-rhombohedral B and O₂'s fitted energy.", "The relaxed crystal is itself among the listed phases, one from the Materials Project.", "Its gap is called direct or indirect in the zone of the magnetic cell, which is twice as large as the crystal's primitive cell and folds its bands.", "In our tests on oxides, the gap in r²SCAN with a U missed measured ones by 0.5 eV on average, and was about as often too wide as too narrow.", "r²SCAN+U can choose the wrong magnetic order, or give one to a crystal that really has none."], "caution": "Some of these results are doubtful; see the notes after them.", "values": {"formation_energy_eV_per_atom": -2.047, "energy_above_hull_meV_per_atom": 148, "band_gap_eV": 1.83, "gap_is_direct": false, "least_direct_gap_eV": 1.86, "density_g_per_cm3": 3.31, "volume_Å3_per_atom": 11.52, "magnetic_order": "antiferromagnetic", "kind_of_order_is_decided_in_this_method": true, "net_moment_μB_per_formula_unit": 0.0, "dimensions_of_bonding": 3, "is_polar": false, "nearest_neighbours_Å": {"B–O": 1.37, "Fe–O": 2.01}, "neighbours": {"Fe": "6 O at 2.01 Å [FeO₆ octahedron, angles 80 to 100°]", "B": "3 O at 1.37 Å", "O": "1 B at 1.37 Å and 2 Fe at 2.01 Å"}, "shortest_distances_of_other_pairs_Å": {"Fe–Fe": 2.7}, "lowest_mixture_of_other_formulas": [{"formula": "Fe3BO6", "space_group": "Pnma", "share_of_atoms": 0.667, "formation_energy_eV_per_atom": -1.946, "structure_is_from": "the Materials Project"}, {"formula": "B2O3", "space_group": "P3_121", "share_of_atoms": 0.333, "formation_energy_eV_per_atom": -2.632, "structure_is_from": "the Materials Project"}], "energy_above_that_mixture_meV_per_atom": 128}, "measured": ["Measured on FeBO3 (trigonal, R-3c): density 4.28 g/cm³ (298 K, X-ray density).", "Measured on FeBO3 (R-3c): volume 8.95 Å³/atom (diffraction)."], "structure": {"cell": {"a": 4.96, "c": 5.406}, "sites": [["Fe", "2a", 0, 0, 0], ["B", "2c", "1/3", "2/3", 0.25], ["O", "6h", 0.1737, 0.3474, 0.25]], "relaxed_in": "r²SCAN+U (U = 2.5 eV on Fe)", "before_relaxation": {"source": "a calculated one from the Alexandria database", "space_group": "P6_3/mmc", "cell": {"a": 5, "c": 5.472}, "sites": [["Fe", "2a", 0, 0, 0], ["B", "2c", "1/3", "2/3", 0.25], ["O", "6h", 0.1738, 0.3476, 0.25]]}}, "notes_on_the_results": {"notes": ["Through its 6 O, Fe shares faces with 2 Fe, and corners with 6 B. Through its 3 O, B shares corners with 6 Fe.", "The crystal lies 148 meV per atom above another structure of this formula, a measured one (COD 1511131) in space group R-3c. That structure has a formation energy of −2.195 eV per atom and 9.1 Å³ per atom, and is listed with 10 atoms in its primitive cell. On its own mesh of k-points, that structure's gap is 2.6 eV in r²SCAN+U (a full calculation may find another magnetic order, and a gap that differs by about 1 eV).", "A non-collinear magnetic order, of which none was calculated, is likely to be lower.", "Occupations of the d shells' natural orbitals, out of 1 for each spin, with U = 2.5 eV on Fe: Fe, majority 1.00 × 2, 0.99 × 3 and minority 0.23 × 2, 0.11 × 2, 0.06."]}, "run_times": {"relaxation_and_ground_state": ["The learned potential PET-OMat, first guess at the structure, which DFT may not use (10 atoms): 10 s on 4 vCPUs (AMD EPYC).", "r²SCAN+U single point, 8 runs: from 6 s (10 atoms, 6×6×6 k-mesh, light settings) to 16 s (10 atoms, 8×8×8 k-mesh, spin-polarised) on 4 vCPUs (AMD EPYC), summing to 76 s.", "r²SCAN+U single point, 4 runs (20 atoms, spin-polarised): from 7 s (108 k-points, light settings) to 10 s (180 k-points) on 16 vCPUs (AMD EPYC), summing to 32 s.", "r²SCAN+U relaxation, 2 runs (spin-polarised): 7 s (10 atoms, 6×6×6 k-mesh, 6 steps) and 7 s (20 atoms, 36 k-points, 5 steps) on 16 vCPUs (AMD EPYC).", "r²SCAN+U single point with band energies, 2 runs (20 atoms, 180 k-points, spin-polarised): 10 s (bands at 20 k-points) and 13 s (bands at 69 k-points) on 16 vCPUs (AMD EPYC).", "Together these used 24 vCPU-minutes."]}}